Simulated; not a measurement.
{"subject": "A step of wet etching: the Si–N bond of SiF₃–NHSiH₃, attacked in water by HF with HCl, with 3 further water molecules", "context": "The cluster is a free molecule that stands for one site of silicon nitride, with no lattice to hold it. The etchant is met in HF–HCl cleans. Clusters and etchants are crossed systematically, so this needn't be a workable etch, and one step's rate isn't a film's etch rate.", "cluster_smiles": "F[Si:1](F)(F)[NH:2][SiH3]", "etchant_smiles": "[FH:3].Cl", "numbered_atoms": "1 is the centre, 2 leaves it, and 3 or an atom like it attacks. Protons on N, O, S and halogens are free to move, so the names are of the starting forms.", "total_charge": 0, "method": {"search": "A learned potential (OrbMol-v2), with a correction for the solvent that we fitted to DFT, searched at random for the complexes, intermediates and saddles, with protons passing directly or by way of the other molecules. It kept only paths on which the named etchant breaks the named bond, though a water may bind the centre too, and which leave the cluster's other bonds whole. So an attack by another of the molecules, on another bond or on a capping group may be faster. Most of that search ran on a quicker network that we taught to copy the potential, which then refined the lowest. All structures are closed shells, so no path by way of radicals, or of the solid's own electrons and holes, was searched.", "structures_and_vibrations": "B3LYP-D4 in PySCF, in a C-PCM continuum of water with SMD's radii (but at least 2 Å for metals), then converged the lowest candidates, followed each saddle downhill to both its ends by relaxations in short steps, and gave the vibrations, by differences of its forces. Its basis is def2-SVP on H to F, and def2-TZVP on heavier atoms without the main groups' f functions, with diffuse functions on N, chalcogens and halogens. Every structure, vibration and energy here is from DFT or beyond. ", "energies": "Final energies are single points by PySCF, in the def2-TZVPD basis with density fitting, in SMD's continuum of water at 25 °C, with SMD18's radii for Br and I and at least 2 Å for each metal. Elements past Kr have def2's scalar-relativistic core potentials, and there is no other relativity, no spin–orbit coupling and no counterpoise correction. The second continuum is C-PCM, with 1.2 times the van der Waals radii (1.32 Å for H, and at least 2.4 Å for metals) and no surface tensions. The values in a vacuum are on the same structures. There most ions with two or more negative charges don't bind their last electrons, which only the basis holds in. CCSD(T) is a composite estimate of its basis limit in a vacuum, with ωB97M-V's solvation energy added: Hartree–Fock in quadruple zeta, MP2's correlation extrapolated from triple and quadruple zeta (both by PySCF), and Psi4's DLPNO-CCSD(T) less its local MP2 in triple zeta, with its normal cut-offs, but for a tight one on pairs and looser ones on triples. The bases are jun-cc-pV(n+d)Z for H, B to F and Al to Cl, cc-pwCVnZ for the d block, and aug-cc-pwCVnZ less its highest diffuse shell for the heavier p block, with core potentials from Cu on. The d block's outer cores and the heavier p block's d shells are correlated, and other cores are frozen. On 14 small reactions of ours, the local approximation was 0.014 eV (0.6% of their mean size) from canonical CCSD(T) on average, and at most 0.04 eV (3%), and bound every complex a little too weakly.", "charges_and_bond_orders": "Charges, Wiberg's bond orders (both in intrinsic atomic orbitals) and frontier levels are ωB97M-V's in SMD. Atoms are numbered by their lines in that point's own structure, and angles are in degrees.", "free_energies": "A free energy adds to each method's energy the zero-point and thermal terms of a rigid rotor and harmonic oscillator, with Grimme's free-rotor entropy for soft modes, at 1 mol/L. Each state is the lowest arrangement that was found for it, with no symmetry number or entropy of conformers, so values are for one bond. Changes of conformer and of hydrogen bonds, the moves of protons away from an intermediate's centre or within the reactants' and products' complexes, and a metal's uptake of water are all taken to be fast.", "barriers_and_rates": "The barrier is the largest rise in free energy along the path, from the separate reactants, their complex, or any intermediate that is reached before that rise's top. B3LYP-D4, with estimated thermal terms, judges which minima off the path are so reached. But where such a minimum seemed deep enough to raise the barrier, and its way in lay within about 30 kJ/mol of that top, ωB97M-V at 25 °C settles it for all methods. Every method's barrier is along the path that is lowest by ωB97M-V, which needn't be its own lowest. Rates are Eyring's, with no tunnelling or recrossing. The continuum is that of pure water at 25 °C at every temperature, which is a rough stand-in for a hot or concentrated bath, and its own entropy is counted in the energy. Bringing molecules together costs a gas's entropy here, so a barrier from the separate reactants probably grows too fast with temperature, by roughly 15 kJ/mol in 100 K, and these rates give no reliable activation energy."}, "known_errors": "These calculations missed their check against measurements, in every method. On 31 measured rates of molecules in water, ωB97M-V's barriers are 13 kJ/mol (17%) off on average, which is over a hundredfold in rate. It orders 49 of 53 clearly different pairs of molecules' rates rightly, but its differences are about as far off as the measured ones are large. Against 19 etch rates of Si, Ge and their compounds, each taken as one site's barrier, it's 27 kJ/mol (30%) off, and orders only 16 of 21 clear pairs rightly, so it doesn't predict selectivities. Its 22 activation energies are 30 kJ/mol (51%) too low on average. No molecule tested an oxidation, fluoride's attack on Si, or any bond of Si or Ge but Si–O, and nothing tested HfO₂, ZrO₂, a low-k film or any III–V compound but AlN. For Si–N bonds, ωB97M-V's barriers are 38 kJ/mol (40%) too low on average against six etch rates of silicon nitride, and they wrongly make it faster than silica in dilute HF. In our own tests, three new searches in place of the one, with an earlier and less thorough way of following them up, moved 102 barriers by 4 kJ/mol (6%) on average, 13 of them by over 10, and by at most 26. Converging and vibrating the structures again in a triple-zeta basis on every atom moved 21 smaller cases' barriers by 1.2 kJ/mol (1.4%) on average, and by at most 4. The forces leave out the grid's response. Adding it, on a finer grid, moved 34 structures' free energies by 0.3 kJ/mol on average (0.4% of a typical barrier), and by at most 3.", "separate_reactants": {"about": "The zero of every level is the cluster alone at 1 mol/L, and the etchant together with its waters at 1 mol/L, each in the continuum. That leaves out the coming together of Cl⁻, H₃O⁺ and HF from a dilute bath, whose free energy is +45 kJ/mol by ωB97M-V at 1 mol/L, from three waters round each.", "cluster": {"centre": "Si2", "centre's_charge": 2.09, "centre's_neighbours": [{"atoms": "Si2–N5", "group": "NH(Si), which leaves", "length_ang": 1.665, "bond_order": 0.86, "charge": -1.22, "hydrogen_bonds_accepted": 0}, {"atoms": "Si2–F1", "group": "F", "length_ang": 1.595, "bond_order": 0.65, "charge": -0.57, "hydrogen_bonds_accepted": 0, "angle_from_the_leaving_atom": 115}, {"atoms": "Si2–F3", "group": "F", "length_ang": 1.59, "bond_order": 0.65, "charge": -0.57, "hydrogen_bonds_accepted": 0, "angle_from_the_leaving_atom": 111}, {"atoms": "Si2–F4", "group": "F", "length_ang": 1.592, "bond_order": 0.65, "charge": -0.57, "hydrogen_bonds_accepted": 0, "angle_from_the_leaving_atom": 113}], "highest_filled_eV": -10.574, "lowest_empty_eV": 0.729, "imaginary_modes_counted_as_real_per_cm": ["52i"]}, "etchant_with_its_waters": {"molecules": "Cl⁻ + HF + H₃O⁺ + 2 H₂O", "highest_filled_eV": -9.801, "imaginary_modes_counted_as_real_per_cm": ["38i"]}}, "mechanism": "associative: the centre takes a new group, and the bond breaks afterwards", "lowest_path_found": [{"point": "the reactants' complex", "molecules": "Si₂H₄NF₃ + HF + Cl⁻ + H₃O⁺ + 2 H₂O", "free_energy_at_25_C_kJ_per_mol": {"ωB97M-V": 23.7, "PBE0-D3(BJ)": 20.3, "r²SCAN-D4": 21.5, "LC-ωPBE-D3(BJ)": 22.5, "CCSD(T)": 26.0, "ωB97M-V in C-PCM": 33.5}, "energy_without_thermal_terms_by_ωB97M-V_kJ_per_mol": -31.0, "centre": "Si2", "centre's_charge": 2.07, "centre's_neighbours": [{"atoms": "Si2–N5", "group": "NH(Si), which leaves", "length_ang": 1.66, "bond_order": 0.87, "charge": -1.23, "hydrogen_bonds_accepted": 0}, {"atoms": "Si2–F1", "group": "F", "length_ang": 1.596, "bond_order": 0.65, "charge": -0.57, "hydrogen_bonds_accepted": 0, "angle_from_the_leaving_atom": 116}, {"atoms": "Si2–F3", "group": "F", "length_ang": 1.593, "bond_order": 0.65, "charge": -0.57, "hydrogen_bonds_accepted": 0, "angle_from_the_leaving_atom": 112}, {"atoms": "Si2–F4", "group": "F", "length_ang": 1.594, "bond_order": 0.65, "charge": -0.57, "hydrogen_bonds_accepted": 0, "angle_from_the_leaving_atom": 113}], "imaginary_modes_counted_as_real_per_cm": ["4i"]}, {"point": "saddle 1", "what": "Between the two ends of its descents, Si2–F7 forms.", "unstable_mode_per_cm": "50i", "that_mode_mostly_changes": ["Si2–F7"], "free_energy_at_25_C_kJ_per_mol": {"ωB97M-V": 33.0, "PBE0-D3(BJ)": 39.5, "r²SCAN-D4": 31.5, "LC-ωPBE-D3(BJ)": 38.0, "CCSD(T)": 36.2, "ωB97M-V in C-PCM": 40.6}, "energy_without_thermal_terms_by_ωB97M-V_kJ_per_mol": -26.0, "centre": "Si2", "centre's_charge": 2.06, "centre's_neighbours": [{"atoms": "Si2–N5", "group": "NH(Si), which leaves", "length_ang": 1.668, "bond_order": 0.85, "charge": -1.22, "hydrogen_bonds_accepted": 0}, {"atoms": "Si2–F1", "group": "F", "length_ang": 1.601, "bond_order": 0.64, "charge": -0.58, "hydrogen_bonds_accepted": 0, "angle_from_the_leaving_atom": 109}, {"atoms": "Si2–F3", "group": "F", "length_ang": 1.591, "bond_order": 0.65, "charge": -0.57, "hydrogen_bonds_accepted": 0, "angle_from_the_leaving_atom": 114}, {"atoms": "Si2–F4", "group": "F", "length_ang": 1.595, "bond_order": 0.65, "charge": -0.57, "hydrogen_bonds_accepted": 0, "angle_from_the_leaving_atom": 118}, {"atoms": "Si2–F7", "group": "F", "length_ang": 2.829, "bond_order": 0.05, "charge": -0.57, "hydrogen_bonds_accepted": 2, "angle_from_the_leaving_atom": 78}]}, {"point": "intermediate 1", "what": "an adduct", "molecules": "Si₂H₄NF₄⁻ + Cl⁻ + 2 H₃O⁺ + H₂O", "free_energy_at_25_C_kJ_per_mol": {"ωB97M-V": 18.6, "PBE0-D3(BJ)": 23.2, "r²SCAN-D4": 17.5, "LC-ωPBE-D3(BJ)": 24.1, "CCSD(T)": 21.0, "ωB97M-V in C-PCM": 39.5}, "energy_without_thermal_terms_by_ωB97M-V_kJ_per_mol": -63.9, "centre": "Si2", "centre's_charge": 2.01, "centre's_neighbours": [{"atoms": "Si2–N5", "group": "NH(Si), which leaves", "length_ang": 1.744, "bond_order": 0.72, "charge": -1.17, "hydrogen_bonds_accepted": 1}, {"atoms": "Si2–F1", "group": "F", "length_ang": 1.686, "bond_order": 0.52, "charge": -0.63, "hydrogen_bonds_accepted": 0, "angle_from_the_leaving_atom": 91}, {"atoms": "Si2–F3", "group": "F", "length_ang": 1.628, "bond_order": 0.61, "charge": -0.59, "hydrogen_bonds_accepted": 0, "angle_from_the_leaving_atom": 124}, {"atoms": "Si2–F4", "group": "F", "length_ang": 1.64, "bond_order": 0.59, "charge": -0.59, "hydrogen_bonds_accepted": 1, "angle_from_the_leaving_atom": 121}, {"atoms": "Si2–F7", "group": "F", "length_ang": 1.739, "bond_order": 0.47, "charge": -0.6, "hydrogen_bonds_accepted": 1, "angle_from_the_leaving_atom": 90}]}, {"point": "saddle 2", "what": "Between the two ends of its descents, H12 moves from O10 to N5.", "unstable_mode_per_cm": "904i", "that_mode_mostly_changes": ["N5–H12", "O10–H12"], "free_energy_at_25_C_kJ_per_mol": {"ωB97M-V": 12.6, "PBE0-D3(BJ)": 14.1, "r²SCAN-D4": 6.8, "LC-ωPBE-D3(BJ)": 15.3, "CCSD(T)": 15.7, "ωB97M-V in C-PCM": 26.6}, "energy_without_thermal_terms_by_ωB97M-V_kJ_per_mol": -58.9, "note": "By ωB97M-V, with the thermal terms, it lies under a neighbouring minimum, and so is no barrier from that side.", "centre": "Si2", "centre's_charge": 2.03, "centre's_neighbours": [{"atoms": "Si2–N5", "group": "NH(Si), which leaves", "length_ang": 1.781, "bond_order": 0.64, "charge": -1.09, "hydrogen_bonds_accepted": 1}, {"atoms": "Si2–F1", "group": "F", "length_ang": 1.68, "bond_order": 0.52, "charge": -0.62, "hydrogen_bonds_accepted": 0, "angle_from_the_leaving_atom": 91}, {"atoms": "Si2–F3", "group": "F", "length_ang": 1.622, "bond_order": 0.62, "charge": -0.59, "hydrogen_bonds_accepted": 0, "angle_from_the_leaving_atom": 121}, {"atoms": "Si2–F4", "group": "F", "length_ang": 1.633, "bond_order": 0.61, "charge": -0.58, "hydrogen_bonds_accepted": 0, "angle_from_the_leaving_atom": 121}, {"atoms": "Si2–F7", "group": "F", "length_ang": 1.722, "bond_order": 0.48, "charge": -0.6, "hydrogen_bonds_accepted": 1, "angle_from_the_leaving_atom": 90}], "other_changing_bonds": [{"atoms": "N5–H12", "length_ang": 1.33, "bond_order": 0.39}, {"atoms": "O10–H12", "length_ang": 1.2, "bond_order": 0.44}]}, {"point": "intermediate 2", "what": "an adduct", "molecules": "Si₂H₅NF₄ + Cl⁻ + H₃O⁺ + 2 H₂O", "free_energy_at_25_C_kJ_per_mol": {"ωB97M-V": -26.8, "PBE0-D3(BJ)": -20.7, "r²SCAN-D4": -26.3, "LC-ωPBE-D3(BJ)": -23.9, "CCSD(T)": -26.9, "ωB97M-V in C-PCM": -18.6}, "energy_without_thermal_terms_by_ωB97M-V_kJ_per_mol": -101.3, "centre": "Si2", "centre's_charge": 2.06, "centre's_neighbours": [{"atoms": "Si2–N5", "group": "NH₂(Si), which leaves", "length_ang": 1.926, "bond_order": 0.47, "charge": -0.95, "hydrogen_bonds_accepted": 0}, {"atoms": "Si2–F1", "group": "F", "length_ang": 1.62, "bond_order": 0.61, "charge": -0.59, "hydrogen_bonds_accepted": 0, "angle_from_the_leaving_atom": 89}, {"atoms": "Si2–F3", "group": "F", "length_ang": 1.626, "bond_order": 0.6, "charge": -0.58, "hydrogen_bonds_accepted": 0, "angle_from_the_leaving_atom": 88}, {"atoms": "Si2–F4", "group": "F", "length_ang": 1.655, "bond_order": 0.58, "charge": -0.61, "hydrogen_bonds_accepted": 0, "angle_from_the_leaving_atom": 179}, {"atoms": "Si2–F7", "group": "F", "length_ang": 1.625, "bond_order": 0.6, "charge": -0.58, "hydrogen_bonds_accepted": 0, "angle_from_the_leaving_atom": 87}]}, {"point": "saddle 3", "what": "Between the two ends of its descents, Si2–O9 forms and H20 moves from O10 to O11.", "unstable_mode_per_cm": "75i", "that_mode_mostly_changes": ["Si2–O9"], "free_energy_at_25_C_kJ_per_mol": {"ωB97M-V": -19.7, "PBE0-D3(BJ)": -11.1, "r²SCAN-D4": -18.3, "LC-ωPBE-D3(BJ)": -15.0, "CCSD(T)": -17.5, "ωB97M-V in C-PCM": -13.3}, "energy_without_thermal_terms_by_ωB97M-V_kJ_per_mol": -95.0, "centre": "Si2", "centre's_charge": 2.05, "centre's_neighbours": [{"atoms": "Si2–N5", "group": "NH₂(Si), which leaves", "length_ang": 1.926, "bond_order": 0.48, "charge": -0.95, "hydrogen_bonds_accepted": 0}, {"atoms": "Si2–F1", "group": "F", "length_ang": 1.617, "bond_order": 0.6, "charge": -0.59, "hydrogen_bonds_accepted": 0, "angle_from_the_leaving_atom": 92}, {"atoms": "Si2–F3", "group": "F", "length_ang": 1.631, "bond_order": 0.6, "charge": -0.6, "hydrogen_bonds_accepted": 0, "angle_from_the_leaving_atom": 87}, {"atoms": "Si2–F4", "group": "F", "length_ang": 1.651, "bond_order": 0.58, "charge": -0.61, "hydrogen_bonds_accepted": 0, "angle_from_the_leaving_atom": 171}, {"atoms": "Si2–F7", "group": "F", "length_ang": 1.641, "bond_order": 0.57, "charge": -0.59, "hydrogen_bonds_accepted": 0, "angle_from_the_leaving_atom": 86}, {"atoms": "Si2–O9", "group": "OH₂", "length_ang": 3.071, "bond_order": 0.04, "charge": -0.7, "hydrogen_bonds_accepted": 1, "angle_from_the_leaving_atom": 85}], "other_changing_bonds": [{"atoms": "O10–H20", "length_ang": 1.054, "bond_order": 0.6}, {"atoms": "O11–H20", "length_ang": 1.464, "bond_order": 0.23}]}, {"point": "intermediate 3", "what": "an adduct", "molecules": "Si₂H₇NOF₄ + Cl⁻ + H₃O⁺ + H₂O", "free_energy_at_25_C_kJ_per_mol": {"ωB97M-V": -49.1, "PBE0-D3(BJ)": -36.4, "r²SCAN-D4": -46.7, "LC-ωPBE-D3(BJ)": -46.7, "CCSD(T)": -44.2, "ωB97M-V in C-PCM": -39.8}, "energy_without_thermal_terms_by_ωB97M-V_kJ_per_mol": -125.9, "centre": "Si2", "centre's_charge": 1.98, "centre's_neighbours": [{"atoms": "Si2–N5", "group": "NH₂(Si), which leaves", "length_ang": 1.943, "bond_order": 0.46, "charge": -0.94, "hydrogen_bonds_accepted": 0}, {"atoms": "Si2–F1", "group": "F", "length_ang": 1.663, "bond_order": 0.55, "charge": -0.63, "hydrogen_bonds_accepted": 0, "angle_from_the_leaving_atom": 90}, {"atoms": "Si2–F3", "group": "F", "length_ang": 1.677, "bond_order": 0.52, "charge": -0.62, "hydrogen_bonds_accepted": 0, "angle_from_the_leaving_atom": 89}, {"atoms": "Si2–F4", "group": "F", "length_ang": 1.663, "bond_order": 0.56, "charge": -0.62, "hydrogen_bonds_accepted": 0, "angle_from_the_leaving_atom": 175}, {"atoms": "Si2–F7", "group": "F", "length_ang": 1.706, "bond_order": 0.48, "charge": -0.59, "hydrogen_bonds_accepted": 1, "angle_from_the_leaving_atom": 86}, {"atoms": "Si2–O9", "group": "OH₂", "length_ang": 1.906, "bond_order": 0.39, "charge": -0.69, "hydrogen_bonds_accepted": 0, "angle_from_the_leaving_atom": 88}], "imaginary_modes_counted_as_real_per_cm": ["9i"]}, {"point": "saddle 4", "what": "Between the two ends of its descents, Si2–N5 breaks and H21 moves from O10 to O11.", "unstable_mode_per_cm": "51i", "that_mode_mostly_changes": ["Si2–N5"], "free_energy_at_25_C_kJ_per_mol": {"ωB97M-V": 12.5, "PBE0-D3(BJ)": 22.9, "r²SCAN-D4": 12.1, "LC-ωPBE-D3(BJ)": 19.1, "CCSD(T)": 17.1, "ωB97M-V in C-PCM": 26.9}, "energy_without_thermal_terms_by_ωB97M-V_kJ_per_mol": -58.8, "centre": "Si2", "centre's_charge": 2.06, "centre's_neighbours": [{"atoms": "Si2–N5", "group": "NH₂(Si), which leaves", "length_ang": 3.26, "bond_order": 0.04, "charge": -1.03, "hydrogen_bonds_accepted": 0}, {"atoms": "Si2–F1", "group": "F", "length_ang": 1.724, "bond_order": 0.47, "charge": -0.58, "hydrogen_bonds_accepted": 1, "angle_from_the_leaving_atom": 90}, {"atoms": "Si2–F3", "group": "F", "length_ang": 1.624, "bond_order": 0.6, "charge": -0.6, "hydrogen_bonds_accepted": 0, "angle_from_the_leaving_atom": 177}, {"atoms": "Si2–F4", "group": "F", "length_ang": 1.631, "bond_order": 0.6, "charge": -0.59, "hydrogen_bonds_accepted": 0, "angle_from_the_leaving_atom": 70}, {"atoms": "Si2–F7", "group": "F", "length_ang": 1.668, "bond_order": 0.55, "charge": -0.63, "hydrogen_bonds_accepted": 0, "angle_from_the_leaving_atom": 83}, {"atoms": "Si2–O10", "group": "OH", "length_ang": 1.688, "bond_order": 0.64, "charge": -0.82, "hydrogen_bonds_accepted": 1, "angle_from_the_leaving_atom": 70}], "other_changing_bonds": [{"atoms": "O10–H21", "length_ang": 1.406, "bond_order": 0.25}, {"atoms": "O11–H21", "length_ang": 1.069, "bond_order": 0.57}]}, {"point": "the products' complex", "molecules": "SiHOF₄⁻ + SiH₆N⁺ + Cl⁻ + H₃O⁺ + H₂O", "free_energy_at_25_C_kJ_per_mol": {"ωB97M-V": -62.3, "PBE0-D3(BJ)": -54.4, "r²SCAN-D4": -60.7, "LC-ωPBE-D3(BJ)": -58.5, "CCSD(T)": -62.8, "ωB97M-V in C-PCM": -57.0}, "energy_without_thermal_terms_by_ωB97M-V_kJ_per_mol": -144.9, "centre": "Si2", "centre's_charge": 2.06, "centre's_neighbours": [{"atoms": "Si2–N5", "group": "NH₃(Si), which leaves", "length_ang": 3.918, "bond_order": 0, "charge": -0.78, "hydrogen_bonds_accepted": 0}, {"atoms": "Si2–F1", "group": "F", "length_ang": 1.703, "bond_order": 0.49, "charge": -0.61, "hydrogen_bonds_accepted": 1}, {"atoms": "Si2–F3", "group": "F", "length_ang": 1.629, "bond_order": 0.61, "charge": -0.6, "hydrogen_bonds_accepted": 0}, {"atoms": "Si2–F4", "group": "F", "length_ang": 1.679, "bond_order": 0.54, "charge": -0.64, "hydrogen_bonds_accepted": 0}, {"atoms": "Si2–F7", "group": "F", "length_ang": 1.628, "bond_order": 0.61, "charge": -0.6, "hydrogen_bonds_accepted": 0}, {"atoms": "Si2–O10", "group": "OH", "length_ang": 1.684, "bond_order": 0.65, "charge": -0.85, "hydrogen_bonds_accepted": 2}]}], "barrier": {"at_25_C_kJ_per_mol": {"ωB97M-V": 61.7, "PBE0-D3(BJ)": 59.3, "r²SCAN-D4": 58.8, "LC-ωPBE-D3(BJ)": 65.8, "CCSD(T)": 61.4, "ωB97M-V in C-PCM": 66.7}, "range_over_the_methods_kJ_per_mol": 7.9, "that_range_as_percent_of_ωB97M-V's_barrier": 13, "by_ωB97M-V_it_runs": "from intermediate 3 to saddle 4", "its_parts_by_ωB97M-V_kJ_per_mol": {"energy_in_a_vacuum": 63.7, "the_continuum": 3.4, "zero_point_energy": -5.7, "thermal_enthalpy": 0.1, "minus_T_times_entropy": 0.1}, "the_same_rise_by_the_structures'_B3LYP-D4_kJ_per_mol": 58.2}, "rates": [{"celsius": 25, "barrier_by_ωB97M-V_kJ_per_mol": 61.7, "log10_of_the_rate_per_second_with_1_mol_per_L_of_etchant_with_its_parts_together": {"ωB97M-V": 2.0, "PBE0-D3(BJ)": 2.4, "r²SCAN-D4": 2.5, "LC-ωPBE-D3(BJ)": 1.3, "CCSD(T)": 2.0, "ωB97M-V in C-PCM": 1.1}}, {"celsius": 80, "barrier_by_ωB97M-V_kJ_per_mol": 61.8, "log10_of_the_rate_per_second_with_1_mol_per_L_of_etchant_with_its_parts_together": {"ωB97M-V": 3.7, "PBE0-D3(BJ)": 4.1, "r²SCAN-D4": 4.1, "LC-ωPBE-D3(BJ)": 3.1, "CCSD(T)": 3.8, "ωB97M-V in C-PCM": 3.0}}], "net_reaction": {"about": "That bond's reaction with the neutral reagent, between separate molecules in the continuum with no explicit water, each at 1 mol/L but for water, which is pure. Against eight measured equilibria, ωB97M-V's net reactions are 28 kJ/mol (109%) too favourable for the four in which HF replaces a borate's OH, and 6 (47%) off on average for the rest. Against the NBS tables (Wagman et al., J. Phys. Chem. Ref. Data 11, Suppl. 2, 1982), ωB97M-V in SMD hydrates a lone HF 14 kJ/mol (43%) too weakly, and a water 4 kJ/mol (16%) too strongly, which by itself makes the side with HF too high.", "smiles": "F + F[Si](F)(F)N[SiH3] >> F[Si](F)(F)F + N[SiH3]", "free_energy_at_25_C_kJ_per_mol": {"ωB97M-V": -42.2, "PBE0-D3(BJ)": -39.2, "r²SCAN-D4": -49.1, "LC-ωPBE-D3(BJ)": -36.0, "CCSD(T)": -45.0, "ωB97M-V in C-PCM": -45.2}, "energy_without_thermal_terms_by_ωB97M-V_kJ_per_mol": -36.1}, "other_saddles_or_held_points": {"about": "These are the structures' own B3LYP-D4 energies, with no thermal terms, above the reactants' complex. None is on the paths above.", "list": [{"between": ["intermediate 3", "an adduct"], "is_a_saddle": true, "energy_kJ_per_mol": -52.3, "changing_bonds_ang": ["O–H 1.18", "O–H 1.24"]}, {"between": ["the products' complex", "an adduct"], "is_a_saddle": false, "energy_kJ_per_mol": 5.0, "changing_bonds_ang": ["Si–N 3.42"]}, {"between": ["the products' complex", "intermediate 2"], "is_a_saddle": false, "energy_kJ_per_mol": 15.4, "changing_bonds_ang": ["Si–N 3.42"]}]}, "starts_in_the_search": 9018, "series": ["Si–NHSiH₃, with NH₂ or F on the centre, in which what changes is the number of F groups on the centre", "Si–NHSiH₃, with OH or F on the centre, in which what changes is the number of F groups on the centre", "SiF–NHSiH₃, with F or NHSiH₃ on the centre, in which what changes is the number of NHSiH₃ groups on the centre", "SiF₃ bound to N, in which what changes is the group that leaves", "SiF₃ bound to SiH₃ through a bridge, in which what changes is the bridge", "SiF₃–NHSiH₃ with each etchant"], "structures_ang": {"the separate cluster": ["F -2.493 -0.786 0.443", "Si -0.960 -1.150 0.191", "F -0.866 -1.523 -1.352", "F -0.737 -2.488 1.025", "N 0.131 0.044 0.590", "Si 0.981 1.204 -0.412", "H 0.312 0.137 1.595", "H 0.671 2.580 0.040", "H 0.517 0.998 -1.800", "H 2.444 0.985 -0.320"], "the reactants' complex": ["F -0.282 -1.973 -1.639", "Si 0.860 -0.892 -1.912", "F 2.180 -1.534 -1.293", "F 1.024 -0.900 -3.497", "N 0.575 0.628 -1.308", "Si -0.358 1.952 -1.958", "F -0.549 -2.471 1.679", "Cl 1.810 1.291 1.634", "O -1.246 1.459 1.922", "O 1.703 -1.757 1.832", "O -2.130 -0.621 0.957", "H -2.139 -0.566 -0.015", "H -1.417 2.350 -1.000", "H 0.510 3.124 -2.221", "H -0.968 1.476 -3.221", "H -1.502 -1.372 1.214", "H 1.756 -0.762 1.771", "H 2.226 -2.099 1.087", "H -0.253 1.453 1.851", "H 0.475 -2.147 1.731", "H -1.541 2.227 1.406", "H -1.734 0.317 1.358", "H 0.999 0.816 -0.379"], "saddle 1": ["F -0.678 -1.067 -3.375", "Si -0.827 -0.437 -1.911", "F -2.388 -0.458 -1.600", "F -0.164 -1.555 -0.987", "N -0.145 1.085 -1.916", "Si -0.451 2.555 -1.016", "F -1.148 0.378 0.779", "Cl 0.603 -2.712 2.878", "O -1.967 -1.621 1.710", "O 2.823 -0.146 -0.295", "O 1.188 -0.042 1.657", "H 1.854 -0.115 0.871", "H -0.053 3.661 -1.921", "H 0.360 2.659 0.218", "H -1.889 2.671 -0.698", "H 0.277 0.205 1.281", "H 3.734 -0.325 -0.009", "H 2.608 -0.862 -0.915", "H -1.610 -0.612 1.249", "H -2.612 -1.450 2.419", "H -1.164 -2.051 2.144", "H 1.077 -0.961 2.077", "H 0.572 1.198 -2.638"], "intermediate 1": ["F 2.859 0.559 0.709", "Si 1.840 -0.607 0.044", "F 3.009 -1.735 0.154", "F 1.804 0.222 -1.371", "N 0.645 -0.333 1.285", "Si 1.016 0.417 2.836", "F 0.818 -1.805 -0.694", "Cl -3.452 -0.966 0.071", "O -1.344 -1.290 -2.001", "O -1.382 1.166 0.243", "O -0.685 1.217 -2.282", "H -0.575 0.661 0.630", "H 2.213 -0.167 3.486", "H 1.202 1.875 2.668", "H -0.167 0.174 3.698", "H -1.162 1.341 -0.729", "H -2.103 -1.258 -1.316", "H -1.161 -0.328 -2.269", "H -0.518 -1.578 -1.507", "H -2.149 0.494 0.242", "H -0.022 -1.104 1.369", "H 0.290 1.203 -2.297", "H -0.975 1.841 -2.969"], "saddle 2": ["F 2.805 0.572 0.684", "Si 1.816 -0.622 0.039", "F 2.948 -1.755 0.295", "F 1.808 0.156 -1.397", "N 0.569 -0.289 1.265", "Si 1.005 0.478 2.825", "F 0.798 -1.824 -0.658", "Cl -3.460 -1.071 -0.011", "O -1.341 -1.232 -2.052", "O -1.328 1.101 0.338", "O -0.692 1.255 -2.309", "H -0.394 0.465 0.742", "H 2.196 -0.165 3.417", "H 1.221 1.920 2.600", "H -0.170 0.269 3.702", "H -1.137 1.341 -0.606", "H -2.112 -1.227 -1.369", "H -1.140 -0.254 -2.271", "H -0.533 -1.560 -1.566", "H -2.095 0.459 0.296", "H 0.001 -1.131 1.424", "H 0.278 1.279 -2.385", "H -1.043 1.834 -3.005"], "intermediate 2": ["F -2.441 -1.218 2.113", "Si -1.767 -0.643 0.756", "F -1.651 -1.646 -0.518", "F -3.204 -0.030 0.211", "N -0.072 -1.327 1.364", "Si 0.768 -0.486 2.740", "F -1.084 0.832 0.752", "Cl 2.197 -1.062 -0.900", "O -0.200 -0.512 -2.806", "O 1.655 1.996 -0.716", "O -0.390 1.907 -2.172", "H -0.192 -2.323 1.588", "H 1.695 -1.467 3.340", "H 1.488 0.663 2.165", "H -0.267 -0.065 3.702", "H -1.181 2.062 -1.625", "H 0.455 2.018 -1.554", "H 1.938 1.045 -0.723", "H -0.933 -1.031 -2.433", "H 2.386 2.489 -1.120", "H 0.587 -0.774 -2.263", "H -0.387 0.890 -2.460", "H 0.600 -1.321 0.561"], "saddle 3": ["F -1.270 -3.101 -1.068", "Si -0.335 -2.215 -0.090", "F 1.221 -2.674 -0.252", "F -0.505 -3.170 1.247", "N 0.018 -0.927 -1.477", "Si -1.310 0.196 -2.004", "F -1.239 -1.045 0.621", "Cl 2.353 1.203 -0.798", "O 1.431 -0.410 1.657", "O -0.395 1.187 2.286", "O 0.254 2.987 0.659", "H 0.828 -0.324 -1.204", "H -0.913 0.721 -3.327", "H -1.401 1.272 -1.005", "H -2.553 -0.593 -2.096", "H -0.464 3.207 0.042", "H 0.377 0.496 2.115", "H 1.920 0.087 0.954", "H 2.092 -0.679 2.315", "H -0.198 1.974 1.615", "H 0.375 -1.448 -2.290", "H 0.927 2.505 0.112", "H -1.214 0.749 1.986"], "intermediate 3": ["F -2.499 -1.742 0.082", "Si -0.884 -1.365 0.204", "F -0.386 -2.675 -0.716", "F -0.658 -2.192 1.629", "N -1.017 -0.303 -1.418", "Si -0.570 -1.066 -3.000", "F -1.197 0.085 1.047", "Cl 1.552 1.731 -1.039", "O 0.950 -0.854 0.298", "O 0.128 1.156 3.009", "O 1.618 2.709 1.869", "H -1.987 0.034 -1.465", "H -0.745 -0.012 -4.023", "H -1.497 -2.184 -3.250", "H 0.841 -1.480 -2.923", "H 1.268 3.615 1.925", "H 0.656 0.482 3.475", "H 1.586 -1.543 0.036", "H 1.255 0.015 -0.119", "H 0.822 1.878 2.498", "H -0.453 0.561 -1.316", "H 1.608 2.468 0.902", "H -0.391 0.686 2.299"], "saddle 4": ["F -0.261 1.603 1.226", "Si -1.373 1.621 -0.091", "F -1.996 3.043 0.384", "F -2.175 0.413 0.658", "N -0.250 -1.264 -1.112", "Si -1.275 -2.496 -0.483", "F -2.362 1.472 -1.426", "Cl 2.853 -1.181 0.574", "O 0.709 -0.427 2.406", "O -0.024 1.830 -1.083", "O 2.382 1.526 -0.592", "H 0.721 -1.237 -0.796", "H -0.954 -3.887 -0.923", "H -2.670 -2.221 -0.906", "H -1.171 -2.481 0.999", "H 0.269 0.372 1.971", "H -0.195 1.786 -2.037", "H 0.046 -1.144 2.461", "H -0.300 -1.041 -2.105", "H 1.471 -0.742 1.777", "H 1.337 1.654 -0.776", "H 2.668 2.192 0.061", "H 2.551 0.609 -0.187"], "the products' complex": ["F -0.686 -1.569 -0.301", "Si 0.449 -1.962 -1.508", "F 0.787 -3.347 -0.721", "F 1.578 -2.333 -2.695", "N -0.528 1.758 -0.763", "Si -2.122 1.274 0.001", "F -0.751 -1.989 -2.608", "Cl 1.013 2.996 1.684", "O 0.016 -1.386 2.362", "O 1.243 -0.524 -1.138", "O 1.776 0.140 1.381", "H -0.644 2.311 -1.623", "H -2.829 2.551 0.209", "H -2.808 0.408 -0.972", "H -1.784 0.608 1.266", "H -0.647 -0.922 2.898", "H 2.012 -0.332 -1.699", "H -0.428 -1.577 1.509", "H 0.083 0.949 -0.999", "H 0.025 2.340 -0.083", "H 1.533 1.123 1.514", "H 1.068 -0.442 1.878", "H 1.642 -0.075 0.407"]}, "run_times": ["search by a learned potential (OrbMol-v2) plus a model of solvation, 2 runs (13 to 23 atoms): 255 to 1,616 s each on 16 vCPUs (AMD EPYC, Intel Xeon).", "convergence of saddles, with the descents to their ends, by B3LYP-D4 in C-PCM water, in PySCF, 7 runs (23 atoms): 339 to 749 s each on 8 vCPUs (AMD EPYC, Intel Xeon).", "relaxation of the lowest candidates by B3LYP-D4 in C-PCM water, in PySCF, 6 runs (23 atoms): 83 to 750 s each on 8 vCPUs (AMD EPYC, Intel Xeon).", "vibrations by B3LYP-D4 in C-PCM water, in PySCF, 9 runs (23 atoms): 467 to 689 s each on 16 vCPUs (AMD EPYC, Intel Xeon).", "search by a learned potential (OrbMol-v2) plus a model of solvation, 4 runs (2 to 10 atoms): 11 to 213 s each on 4 vCPUs (AMD EPYC, Intel Xeon).", "relaxation of the lowest candidates by B3LYP-D4 in C-PCM water, in PySCF, 5 runs (2 to 13 atoms): 12 to 258 s each on 4 vCPUs (AMD EPYC, Intel Xeon).", "vibrations by B3LYP-D4 in C-PCM water, in PySCF, 5 runs (2 to 13 atoms): 7 to 166 s each on 4 vCPUs (AMD EPYC).", "def2-TZVPD single points in PySCF, in four functionals in SMD water, and in ωB97M-V also in C-PCM and a vacuum, 14 runs (2 to 23 atoms): 11 to 879 s each on 4 vCPUs (AMD EPYC, Intel Xeon)."]}